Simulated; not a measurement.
{"formula": "Cu3SbSe4", "space_group": "Pmn2_1", "property": "plasma frequency and Fermi velocity", "method": {"name": "r²SCAN", "program": "The DFT code and BoltzTraP2 26.3.1", "known_error": "In our tests on 28 metals, its plasma frequencies missed the measured ones by 13% in the median and were mostly too high, most of all in the magnets Fe and FeSn, at 1.7 and 2.6 times the measured."}, "notes": ["BoltzTraP2 interpolated the bands from 686 irreducible k-points. The sums over the Fermi surface are at 300 K, without spin–orbit coupling. The plasma frequency is Drude's, unscreened. All electrons are taken to have one mean free path λ, which isn't calculated. Correlations that make electrons heavier are left out.", "The remaining notes are on the crystal's structure and ground state.", "r²SCAN puts Cu's and Ag's filled d levels too high, so such a compound's gap is typically 0.6 to 1.1 eV too narrow, and can close."], "caution": "Some of these results are doubtful; see the notes after them.", "structure": {"cell": {"a": 7.97, "b": 6.885, "c": 6.592}, "sites": [["Cu", "2a", 0, 0.1654, 0], ["Cu", "4b", 0.2494, 0.6694, -0.0019], ["Sb", "2a", 0, 0.8341, 0.5003], ["Se", "2a", 0, 0.1862, 0.6352], ["Se", "2a", 0, 0.8315, 0.1051], ["Se", "4b", 0.2353, 0.3446, 0.1341]], "relaxed_in": "r²SCAN", "starting_structure": "a calculated one from the Alexandria database"}, "values": {"plasma_frequency_eV": 1.0, "rms_fermi_velocity_1e5_m_per_s": 1.87, "resistivity_times_mean_free_path_1e-16_ohm_m2": 98.0, "lowest_plasma_frequency_eV": 0.82, "highest_plasma_frequency_eV": 1.18, "resistivity_times_mean_free_path_along_best_axis_1e-16_ohm_m2": 73.7, "resistivity_times_mean_free_path_along_worst_axis_1e-16_ohm_m2": 142}, "ground_state": {"method": "r²SCAN", "program": "dft", "energy_above_hull_meV_per_atom": 10, "magnetic_order": "none"}, "notes_on_the_results": {"notes": ["The plasma frequency is 1.18 eV along a, 0.97 along c and 0.82 along b, with a root mean square of 1.00. On their own k-mesh, these sums have 0.25 states per eV and atom at the Fermi level.", "The resistivity times λ is 73.7 × 10⁻¹⁶ Ω m² along a, 100 along c and 142 along b, with a harmonic mean of 98.0.", "In this method it has few carriers, whose number rests on a slight overlap of the bands, so these figures are only rough.", "The remaining notes are on the crystal's structure and ground state.", "The crystal lies 10 meV per atom above another structure of this formula, a measured one (COD 8104120) in space group I-42m."]}, "run_times": {"this_property": ["r²SCAN single point with band energies, 7 runs (16 atoms, 128 k-points): from 22 s (bands at 45 k-points) to 1.8 min (bands at 320 k-points) on 16 vCPUs, summing to 8.8 min.", "BoltzTraP2, band interpolation and Boltzmann transport, 4 runs (16 atoms, 6 bands): from 2 s (45 irreducible k-points) to 5 s (686 irreducible k-points) on 4 vCPUs (Intel Xeon), summing to 11 s.", "Together these used 2.4 vCPU-hours."]}}